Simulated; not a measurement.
{"formula": "Ca3Zn3Te2O12", "space_group": "Ia-3d", "property": "vacancy", "of": {"defect": "Ca vacancy", "charge": 0}, "method": {"name": "r²SCAN supercell, relaxed in a fixed cell", "program": "dft", "known_error": "In 25 pure metals the vacancy's energy was 0.3 eV from the measured one on average and up to 1.1 eV off, and five vacancies other than O's in compounds with a gap were 0.2 to 1.1 eV too low; no alloy or metallic compound was checked, and of magnetic compounds only two oxides, whose O vacancies were 0.3 and 0.9 eV too high."}, "notes": ["It is in a supercell of 80 atoms that repeats every 10.9 Å.", "In the compound the chemical potential of Ca is at most its element's, and wherever it is lower, the vacancy costs less by as much.", "Only the neutral defect was calculated, though in a crystal with a gap a charged one may cost less.", "The values leave out spin–orbit coupling.", "The remaining notes are on the crystal's structure and ground state.", "The gap in r²SCAN is typically 20 to 30% too narrow, by our tests."], "caution": "Some of these results are doubtful; see the notes after them.", "structure": {"cell": {"a": 12.575}, "sites": [["Ca", "24c", 0.125, 0, 0.25], ["Zn", "24d", 0.375, 0, 0.25], ["Te", "16a", 0, 0, 0], ["O", "96h", 0.0268, 0.0499, 0.6429]], "relaxed_in": "r²SCAN", "starting_structure": "a measured one from the Crystallography Open Database"}, "values": {"formation_energy_with_its_atom_put_in_its_element_eV": 10.88, "the_same_with_no_atom_moved_eV": 11.47, "element_as": "fcc Ca (space group Fm-3m)", "change_of_net_moment_muB": 2.0}, "ground_state": {"method": "r²SCAN", "program": "dft", "energy_above_hull_meV_per_atom": 0, "magnetic_order": "none"}, "notes_on_the_results": {"notes": ["Relaxing moves the nearest atoms: 8 O by 0.14 Å outwards on average.", "The crystal's gap in r²SCAN is 3.03 eV, and the vacancy leaves 2.0 empty states about 0.2 eV above the valence band.", "Many real oxides, nitrides and halides trap a hole on one or two anions beside a cation's vacancy, and a functional without exact exchange tends to spread it. So such a vacancy's empty levels may lie much deeper in the gap, and nothing here shows that it is a shallow acceptor.", "A learned potential (PET-OMat) gave DFT its first guess, and found no other low minimum by pushing the atoms around this vacancy. Four further starting structures for DFT had a new bond between two of the vacancy's anions. Those gave no clearly lower form. Also relaxed: the same site from a starting structure with bonded anions, 0.64 eV higher (its largest move is O's 0.83 Å and its shortest new contact is O–O at 1.49 Å); the same site from a starting structure with bonded anions, 1.23 eV higher (its largest move is O's 1.15 Å and its shortest new contact is O–O at 1.56 Å); the same site from a starting structure with bonded anions, 1.84 eV higher (its largest move is O's 0.79 Å, its shortest new contact is O–O at 1.56 Å and its highest filled level lies about 0.6 eV above the valence band)."]}, "run_times": {"this_property": ["The learned potential PET-OMat, relaxations of a supercell with a vacancy (79 atoms, 1 defect position): 2.3 min on 16 vCPUs (AMD EPYC).", "r²SCAN relaxation in a fixed cell, 7 runs (2×2×2 k-mesh): from 14 s (79 atoms, 5 steps) to 75 s (79 atoms, 12 steps) on 16 vCPUs (AMD EPYC), summing to 4.5 min.", "r²SCAN single point, 15 runs: from 11 s (80 atoms, 3×3×3 k-mesh) to 59 s (79 atoms, 3×3×3 k-mesh, spin-polarised) on 16 vCPUs (AMD EPYC), summing to 8.8 min.", "Together these used 4.1 vCPU-hours.", "Its runs, timed or not, include those on the perfect crystal, but not any shared ones behind its element's energy."]}}